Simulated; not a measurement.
{"formula": "AlSiTe", "space_group": "R-3m", "property": "core-level shift in X-ray photoemission", "of": {"line": "Te 3d", "reference": "NiTe₂, in space group 164"}, "method": {"name": "r²SCAN without spin–orbit coupling, with a core electron taken out of one atom in a supercell of 96 atoms, and the valence electrons relaxed (ΔSCF). Our own script subtracts the reference crystal's result", "program": "VASP 6.6.1, with our DFT code and pydefect 0.10.1 for a charged supercell's images", "known_error": "In our tests on 31 lines of mostly covalent crystals with a gap and no oxygen or halogen, it missed the measured shifts by 0.3 eV on average, usually too high, and by about 0.9 in diamond, AlN and ZnS, while in ionic oxides most shifts were about 1 eV too high."}, "notes": ["The hole leaves the supercell charged. The screening part includes a correction of +0.19 eV for its periodic images, with the electrons' permittivity of 6.8 to 8.9 that our DFT code gives in r²SCAN.", "Counted from the valence band's top, as the known error's measurements of such crystals are too, a shift tells as much of that top as of the atom's charge. Counted from the Fermi level, as most spectra are, the line would lie higher by up to that top's real distance from the conduction band. The top is r²SCAN's, whose error differs between kinds of state, so a small shift between two crystals with unlike tops may be the functional's.", "If the valence band's top is mainly of the p states of Te, spin–orbit coupling would raise it, and the shift with it, by tenths of an eV.", "A positive shift is a higher binding energy than the reference's. The initial-state part is from the level's depth in the ground state, and the screening part is positive where the hole is screened less well than in the reference. Satellites, vibrations and surfaces are left out.", "The level's depth is from the crystal's own cell, and the screening part from two runs of the supercell with the same settings, with the hole and without. There the hole's atom is a species of its own, and the others may have softer PAW files.", "The reference was calculated at its measured structure.", "The remaining notes are on the crystal's structure and ground state.", "Without spin–orbit coupling, a narrow gap in r²SCAN+rVV10 of a compound of Sb, Te, Hg or Tl can be too wide as well as too narrow."], "structure": {"cell": {"a": 3.993, "c": 35.346}, "sites": [["Al", "6c", 0, 0, 0.2458], ["Si", "6c", 0, 0, 0.177], ["Te", "6c", 0, 0, 0.3842]], "relaxed_in": "r²SCAN+rVV10", "starting_structure": "a calculated one, made by putting other elements into a structure from the Materials Project or the Crystallography Open Database and relaxing it with the learned potential PET-OMat"}, "values": {"binding_energy_from_the_valence_band_top_eV": 573.05, "binding_energy_shift_eV": 0.43, "initial_state_part_eV": -0.69, "screening_part_eV": 1.11, "counted_from": "the valence band's top", "reference_counted_from": "the Fermi level"}, "ground_state": {"method": "r²SCAN+rVV10", "program": "our DFT code", "energy_above_hull_meV_per_atom": 0, "magnetic_order": "none"}, "run_times": {"this_property": ["Our DFT code, r²SCAN DFPT permittivity and Born charges with their ground state (6 atoms, 196 k-points, further k-points of its own for the field's response): 19 s on 16 vCPUs (AMD EPYC).", "pydefect, image-charge correction: 2 s on 4 vCPUs (AMD EPYC).", "Its runs, timed or not, include those on its reference."]}}